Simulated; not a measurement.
{"property": "adsorption energy", "adsorbate": "C2H2", "adsorbate_name": "acetylene", "adsorbate_formula": "C2H2", "surface": "amorphous SiO₂ with 4.1 OH per nm²", "series": ["Adsorption of the C2 hydrocarbons on amorphous SiO₂ with 4.1 OH per nm², changing the order of the C–C bond", "Adsorption of C2H2 on hydroxylated amorphous oxides, changing the oxide", "Adsorption of C2H2 on hydroxylated SiO₂, changing its form and face", "Adsorption of C2H2 on the metals, nitrides and oxides that meet in selective deposition, changing the surface"], "definition": "The energy of the slab with one adsorbate, less those of the relaxed clean slab and the free adsorbate, so that a negative one means binding. It has no zero-point, thermal or spin–orbit term.", "method": "Plane-wave PAW DFT, with a dipole correction and Gaussian smearing of 0.01 eV, extrapolated to none. r²SCAN+rVV10 relaxed the slabs at a cutoff of 570 eV with the Γ point. rev-vdW-DF2, RPBE-D3, HSE06-D3 and ωB97M-V are self-consistent single points on those structures, at 510 eV (570 for ωB97M-V). D3 is the dftd3 library's, with zero damping for RPBE and Becke–Johnson damping for HSE06. The free adsorbate is in a box, at Γ. The DFT code's cutoffs are the middle of a smooth edge, and its single points have its search for lower electronic states. The slab's runs have no spin, and that with the adsorbate was tested for a magnetic state.", "slab": "The slab was cut from a glass that the learned potential PET-MAD-S 1.6 quenched from the melt, and that r²SCAN+rVV10 relaxed to zero stress. Its lower part is held, and the cut bonds there are capped with H or OH. That potential chose which silanols to condense, and annealed the top, and r²SCAN+rVV10 then chose among several forms. Its cell has 60 O, 29 Si and 12 H, and one adsorbate on one side, which is 0.69 per nm².", "search": "The learned potential PET-MAD with D3 proposed poses from 80 starts and 48 further moves, and a second search proposed other sites for a product. DFT took a few steps in 13 trials, and went on to relax 4. The search was for the whole molecule, and didn't look for its reactions, whose products may lie much lower. Starts were put in contact, so a barrier may lie between the gas and a structure here.", "known_errors": "Against 14 measured energies of small molecules on hydroxylated silica, r²SCAN+rVV10 failed our check. It missed them by 0.51 eV on average (95% of their mean), mostly binding too strongly, and changes between like cases by 0.30 eV (326%). The other methods' errors in the energies were 83% in rev-vdW-DF2, 78% in RPBE-D3, 101% in HSE06-D3 and 93% in ωB97M-V. All but one of those cases set a powder against the best site of a small patch of glass, which has deep hollows and strained Si. They leave out additions across a Si–O bond, by a rule made after the first results. On quartz, the one crystal, r²SCAN+rVV10's error was 5%. In 76 adsorptions of molecules on silicon and, less often, its oxide and nitride, mostly weak ones, the mean differences from our values corrected to CCSD(T) were 8% (0.05 eV) for r²SCAN+rVV10, 10% for rev-vdW-DF2, 12% for ωB97M-V, 15% for RPBE-D3 and 17% for HSE06-D3. In 70 random cases, two searches that were at least as thorough as this one differed by over 0.05 eV in five (by up to 1.2 eV, or about 50%), and in a sixth only one of them found a minimum with the molecule whole. So a lower structure is missed in a few per cent or more. In 25 cases, 1.3 to 2 times the area moved the energy by 0.02 eV on average (1%), and 0.19 at most. In 27 cases on nine crystalline faces, a slab half as thick again moved it by 0.01 eV on average (1%) and 0.08 at most, but on rutile TiO₂(110) the thickness moved it by up to 0.3 eV (12%). ", "notes": ["This is one patch of 1.5 nm² of one glass, whose sites differ from each other and from other patches'. It has strained small rings, and hollows about 5 Å deep.", "The energies here count from a higher, metastable form."], "adsorption_energy_eV": {"r²SCAN+rVV10": -0.47, "rev-vdW-DF2": -0.44, "RPBE-D3": -0.46, "HSE06-D3": -0.51, "ωB97M-V": -0.46}, "agreement": "The 5 functionals agree on the sign. They span 0.07 eV, or 15% of r²SCAN+rVV10's value.", "lower_product_from_another_start": {"about": "So in r²SCAN+rVV10 the whole adsorbate is at best metastable. The barrier to this wasn't calculated and may be high, and other products may lie lower.", "binding": "1 of its C is bonded to 1 O of the surface; 1 of its C is bonded to 1 Si of the surface. It has gone into one of the slab's bonds. Within the slab 1 Si–O bond opened.", "energy_from_the_same_zero_eV": {"r²SCAN+rVV10": -1.34, "rev-vdW-DF2": -1.31, "RPBE-D3": -1.32, "HSE06-D3": -1.47, "ωB97M-V": -1.17}}, "in_r²SCAN+rVV10": {"geometry": {"about": "A bond here is a distance within 0.4 Å of the sum of two covalent radii, or 0.3 Å with H.", "binding": "No atom of it is within bonding distance of the surface, and it has no ordinary hydrogen bond.", "pair_that_comes_nearest_to_a_bond_ang": {"adsorbate C to surface H": 2.17}, "height_of_its_lowest_C_over_the_outermost_O_ang": -0.32, "its_most_changed_bonds_free_and_adsorbed_ang": {"C–H": [[1.062, 1.071], [1.063, 1.065]], "C–C": [[1.198, 1.201]]}, "largest_move_in_the_slab_but_for_H_ang": {"O": 0.05}, "shortest_distance_to_its_periodic_images_ang": 9.61}, "parts_of_the_energy_eV": {"straining_the_slab": 0.02, "straining_the_adsorbate": 0.0, "joining_the_two_in_those_shapes": -0.49}, "rVV10's_term_within_the_whole_eV": -0.13, "bader_charges_e": {"warning": "Some basins in these runs were ill defined or lay off the nuclei, so these charges are less sure than usual.", "net_on_the_adsorbate's_atoms": 0.04}, "dipole_of_the_free_adsorbate_debye": 0.0, "shift_of_the_vacuum_level_on_adsorption_eV": -0.01, "vibrations": {"about": "Harmonic and unscaled. The slab is fixed. Modes against the surface are rough, and those under 100 cm⁻¹ aren't listed.", "free_per_cm": [3516, 3416, 2059, 767, 765, 632, 631], "adsorbed_per_cm": [3464, 3328, 2034, 834, 822, 684, 663, 154, 110, 107], "change_of_zero_point_energy_on_adsorption_eV": 0.03}, "other_relaxed_structures": [{"binding": "No atom of it is within bonding distance of the surface, and it has no ordinary hydrogen bond.", "energy_from_the_same_zero_eV": -0.41}], "structure": {"about": "In Å, from the slab's nearest atom, with z along the outward normal.", "cell_ang": [[12.048, 0.0, 0.0], [-0.184, 12.041, 0.0], [0.0, 0.0, 32.0]], "adsorbate": ["C 2.16 2.36 0.12", "C 2.86 3.33 0.22", "H 1.53 1.50 0.03", "H 3.50 4.17 0.31"], "nearest_atoms_of_the_slab": ["O 0.00 0.00 0.00", "H 0.65 3.91 0.26", "H -0.13 -0.55 0.78", "O -0.15 4.44 0.12", "O -0.52 0.91 -2.34", "O 2.76 6.25 -2.01", "Si -0.96 -0.23 -1.29", "O 2.49 3.68 -3.13", "O 0.93 6.87 -0.32", "Si 1.97 5.21 -2.99", "O 2.74 1.01 -3.52"]}}, "orbital_levels_from_the_vacuum_eV": {"about": "A thin slab's edges differ from a thick crystal's, and may be those of either face. An empty level within 1.2 eV of the vacuum is left out.", "r²SCAN+rVV10": {"clean_slab_over_the_whole_zone": {"highest_filled": -8.15, "lowest_empty": -1.94}, "free_adsorbate": {"highest_filled": -7.4}, "with_the_adsorbate_on_the_mesh": {"highest_filled": -8.03, "lowest_empty": -1.89, "shares_of_those_on_the_adsorbate": [0.93, 0.02]}}, "HSE06": {"clean_slab_over_the_whole_zone": {"highest_filled": -9.09, "lowest_empty": -1.75}, "free_adsorbate": {"highest_filled": -8.06}, "with_the_adsorbate_on_the_mesh": {"highest_filled": -8.64, "lowest_empty": -1.69, "shares_of_those_on_the_adsorbate": [0.95, 0.02]}}}, "runs_below": "They are those on the slab with its adsorbate, and any that ran out of memory. The references' had like inputs, and are left out with their warnings. The first steps were stopped after six on purpose, which the DFT code can call a failure.", "run_times": ["search for poses with the learned potential PET-MAD-S 1.6.0 and D3 (105 atoms): 917 s on 16 vCPUs (AMD EPYC).", "r²SCAN+rVV10 first steps from several poses in the DFT code, 4 runs (105 atoms): 121 to 239 s each on 8 vCPUs (AMD EPYC).", "r²SCAN+rVV10 relaxation, 4 runs (105 atoms): 71 to 307 s each on 8 vCPUs (AMD EPYC, Intel Xeon).", "relaxations with a learned potential, and not DFT (105 atoms): 34 s on one shared H100.", "r²SCAN+rVV10 forces at displaced structures, for vibrations, in the DFT code (105 atoms): 543 s on 8 vCPUs (AMD EPYC).", "r²SCAN+rVV10 single point, 3 runs (105 atoms): 204 to 386 s each on 8 vCPUs (AMD EPYC, Intel Xeon).", "rev-vdW-DF2 and RPBE single points, 2 runs (105 atoms): 36 to 46 s each on 8 vCPUs (AMD EPYC).", "HSE06 single point, 2 runs (105 atoms): 11 s each on one H200.", "ωB97M-V single point, 2 runs (105 atoms): 19 to 20 s each on one H200."]}